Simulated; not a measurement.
{"formula": "Na4RuH6", "space_group": "R-3c", "property": "band gap under pressure", "method": {"name": "r²SCAN, from cells of slightly less and more volume with the shape and atoms relaxed, at 0 K", "program": "dft", "known_error": "In our tests of r²SCAN on nine mostly stiff crystals without moments, the gap's dE/d ln V was on average 1.0 eV from the measured one and its dE/dP 7 meV per GPa, though a soft crystal's error per GPa can be many times that."}, "notes": ["The remaining notes are on the crystal's structure and ground state.", "The gap in r²SCAN is typically 20 to 30% too narrow, by our tests."], "values": {"gap_slope_with_pressure_meV_per_GPa": 59.7, "gap_slope_with_log_volume_eV": -1.44, "least_direct_gap_slope_with_log_volume_eV": -1.47, "hydrostatic_bulk_modulus_GPa": 24.2}, "structure": {"cell": {"a": 9.044, "c": 11.267}, "sites": [["Na", "6a", 0, 0, 0.25], ["Na", "18e", 0.3803, 0, 0.25], ["Ru", "6b", 0, 0, 0], ["H", "36f", 0.0307, 0.1705, 0.4115]], "relaxed_in": "r²SCAN", "starting_structure": "a calculated one from the Materials Project"}, "ground_state": {"method": "r²SCAN", "program": "dft", "energy_above_hull_meV_per_atom": 0, "band_gap_eV": 2.4, "magnetic_order": "none"}, "notes_on_the_results": {"notes": ["With 2% less and more volume (steps of 0.02 in ln V), and the shape and atoms relaxed, the pressure changes by +0.50 and −0.46 GPa, which is a bulk modulus of 24.2 GPa. Each 1% of volume changes a by 0.34% and c by 0.32%.", "The r²SCAN gap changes by +30 meV when squeezed and by −28 meV when stretched, so dE/d ln V is −1.44 eV and dE/dP is 59.7 meV per GPa.", "The least direct gap changes by +30 meV when squeezed and by −29 meV when stretched, so its dE/d ln V is −1.47 eV and its dE/dP is 60.9 meV per GPa."]}, "run_times": {"this_property": ["r²SCAN relaxation in a fixed cell, 5 runs (22 atoms, 128 k-points): from 8 s (1 step) to 14 s (4 steps) on 16 vCPUs (AMD EPYC), summing to 52 s.", "r²SCAN single point with band energies, 3 runs (22 atoms, 32 k-points): from 10 s to 11 s (both of those: bands at 24 k-points) on 4 vCPUs (AMD EPYC), summing to 32 s.", "Together these used 16 vCPU-minutes."]}}